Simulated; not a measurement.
{"property": "XPS core-level shifts at a defect", "host": "bulk 2H-MoS₂", "formula": "MoS2", "space_group": "P6_3/mmc", "defect": "F on a site of S", "symbol": "F_S(+1)", "charge": 1, "series": ["Core-level shifts of F in bulk 2H-MoS₂", "Core-level shifts of the host's atoms around a guest on a site of S in bulk 2H-MoS₂"], "method": "Every value is calculated by DFT, and not measured, in the plane-wave PAW program VASP 6.6.1. The cell has 120 sites, on the measured lattice (Physical Review B 65, 0921051, 2002), with one mean-value k-point, a cutoff of 410 eV and the PAW files F, Mo_sv and S_GW. The start is the lowest state of this charge in an earlier search of many sites, shapes and spins, in r²SCAN and HSE06. Its relaxation is in the meta-GGA r²SCAN, as a closed shell. That state's bonds, charges and core levels are used to choose at most three atoms, within 5.5 Å of the defect. On that structure, r²SCAN, the screened hybrid HSE06 and the GGA PBEsol give each one's binding energy as the difference of two total energies (ΔSCF), without and with a whole core hole. Its electron leaves the cell, the valence electrons relax, and the atoms and the other core electrons are held. The hole has no spin, and there is no spin–orbit coupling. Such an energy holds a constant of the PAW file, so only its shift is given, from a reference in the same supercell. Our own code aligns each cell with the perfect one by its far atoms' core levels, and takes out the potential of a charged defect's images, as Kumagai and Oba's point charges (Phys. Rev. B 89, 195205) in the crystal's calculated static permittivity. Bader charges are from critic2, with the smooth valence density summed in the whole density's basins, so they can differ from all-electron ones. The warm-ups start from neutral atoms' density, which in a charged cell draws a harmless warning from VASP's mixer (BRMIX).", "definitions": "A positive shift is to a higher binding energy. It's that between two peaks of one sample, with one Fermi level, in the limit of few defects. A defect that moves the Fermi level also moves all the peaks together, which isn't counted. A charged defect's own potential is counted, with no screening by free carriers or by a nearby defect of the other sign. The initial-state part is from the Kohn–Sham core level in the ground state, and the screening part is the rest, which is negative where the electrons screen the hole better than at the reference. The final state is the one that an SCF with a closed shell reached, and there are no satellites, widths or intensities. Few atoms lie beside a dilute defect, so a shift doesn't show that its peak could be seen. A small v is a vacancy.", "lab_check": "This method missed its lab check, whose mark was a mean miss of 25%. On 36 shifts of a host's atom with one or two known bonds changed, r²SCAN's mean miss was 0.63 eV, or 56% of the measured shifts' mean size (59% in HSE06 and 52% in PBEsol). Of the 34 that were measured at 0.3 eV or more, it gave 33 the right sign and 1 almost no shift, but it gave the smaller shift of Si–H in silicon the wrong sign. All are lines of O, C, Si, Ge or As, so no metal's line was checked, and none was measured at a lone defect in a bulk crystal. They are of the same bond at a surface, at an interface or in a film, where its strain, screening and charge differ. Our shift was too large in 13 of the 14 where our defect was charged (mostly O–H), and too small in 15 of the 22 where it was neutral. On 6 shifts between two forms of a guest, mostly in heavily doped or implanted samples, r²SCAN's mean miss was 2.55 eV (89%), with every sign right. Most of that miss is from two shifts in SiO₂ between forms of opposite charge, which it made about 2.5 times too large.", "known_error": "In our tests in r²SCAN, a cell about twice as large moved 35 shifts at 16 charged defects by a mean 0.02 eV (1.5% of their mean size) and at most 0.08, and 12 shifts at 6 neutral ones by a mean 0.04 eV (6%) and at most 0.15, at a deep defect in silicon. A cutoff of 600 eV with harder PAW files for the light elements moved 20 shifts by a mean 0.01 eV (0.7%). Like atoms' core levels in the perfect cells differ by up to 0.04 eV, and mostly by under 0.01, so a shift of under 0.1 eV means little. Searching 61 defects again, with three times the random moves, found a lower state at 7 of their 183 stable charges (4%).", "notes": ["In our test on one pair of gas molecules, the frozen core of this PAW file for Mo made the Mo 3d shift 7% larger than all-electron ΔSCF's in PySCF.", "In our tests on a few gas molecules, the frozen core of this PAW file for S made S 2p shifts about 6% larger than all-electron ΔSCF's in PySCF."], "lines": [{"line": "F 1s", "atom": "F1", "which": "the defect's own F", "neighbours_in_r²SCAN": "3 Mo at 2.21 Å and 1 S at 2.80 Å", "Bader_charge_in_r²SCAN_e": -0.71, "against": "the line of F_S(-1) in the same crystal", "shift_eV": {"r²SCAN": 2.55, "HSE06": 2.66}, "no_value": {"PBEsol": "With the core hole, the far atoms feel about half of the usual charge or less, by a rough test of ours. So unless a filled defect level is only polarised, the valence band may have given the defect much of an electron, leaving a hole spread over the cell, whose energy this cell can't give."}, "agreement_between_methods": "The two methods agree on the sign. They span 0.11 eV, or 4% of their mean size.", "parts_in_r²SCAN_eV": {"initial_state": 2.45, "screening": 0.1}, "alignment_and_images_included_in_r²SCAN_eV": 0.51, "reference_sites_in_r²SCAN": [{"neighbours": "2 Mo at 2.16 Å and 2 S at 2.80 Å", "Bader_charge_e": -0.73}]}, {"line": "Mo 3d", "atom": "Mo2", "which": "the Mo whose bonds the defect changes most, or one of several such, which is on or near a site of its own, 2.2 Å from the nearest part of the defect", "neighbours_in_r²SCAN": "1 F at 2.21 Å and 5 S at 2.38 to 2.39 Å", "Bader_charge_in_r²SCAN_e": 1.31, "against": "the line of Mo in the perfect crystal", "note": "With the hole the lowest empty level lies only 0.19 eV in PBEsol above the highest filled one, at this k-point. So some charge may have fallen towards that hole, or another final state may lie close by, and this shift is less sure.", "shift_eV": {"r²SCAN": 0.7, "HSE06": 0.74, "PBEsol": 0.67}, "agreement_between_methods": "The three methods agree on the sign. They span 0.07 eV, or 10% of their mean size.", "parts_in_r²SCAN_eV": {"initial_state": 0.75, "screening": -0.05}, "alignment_and_images_included_in_r²SCAN_eV": 0.19, "reference_sites_in_r²SCAN": [{"neighbours": "6 S at 2.40 Å", "Bader_charge_e": 1.26}]}, {"line": "S 2p", "atom": "S18", "which": "of the S at and around the defect, the one with the largest initial-state shift, which is on or near a site of its own, 4.2 Å from the nearest part of the defect", "neighbours_in_r²SCAN": "3 Mo at 2.38 to 2.41 Å", "Bader_charge_in_r²SCAN_e": -0.6, "against": "the line of S in the perfect crystal", "shift_eV": {"r²SCAN": 0.5, "HSE06": 0.53, "PBEsol": 0.48}, "agreement_between_methods": "The three methods agree on the sign. They span 0.05 eV, or 10% of their mean size.", "parts_in_r²SCAN_eV": {"initial_state": 0.51, "screening": -0.01}, "alignment_and_images_included_in_r²SCAN_eV": 0.19, "reference_sites_in_r²SCAN": [{"neighbours": "3 Mo at 2.40 Å", "Bader_charge_e": -0.63}]}], "structure_in_r²SCAN": {"shape": "One F lies 0.32 Å from a 3-fold site of S, with 3 Mo at 2.21 Å and 1 S at 2.80 Å.", "largest_force_eV_per_Å": 0.02, "triplet_above_the_closed_shell_at_this_structure_and_k_point_eV": 1.04, "nearest_and_most_shifted_atoms": {"columns": "atom, x, y and z (Å from the defect's middle), Bader charge (e), and initial-state shift (eV; F 1s, Mo 3d and S 2p) from its own site in the perfect crystal, or for one of the defect's own atoms from its reference", "rows": ["F1 0.000 0.000 0.000 -0.71 +2.45", "Mo2 0.001 -1.820 1.253 +1.31 +0.75", "Mo3 -1.577 0.914 1.252 +1.32 +0.75", "Mo4 1.580 0.913 1.251 +1.32 +0.75", "S5 0.002 0.003 2.801 -0.62 +0.46", "S6 1.565 -2.716 -0.319 -0.62 +0.43", "S7 -3.135 0.007 -0.320 -0.62 +0.43", "S8 -1.564 -2.718 -0.317 -0.62 +0.43", "S9 -1.571 2.714 -0.322 -0.62 +0.43", "S10 1.573 2.713 -0.323 -0.62 +0.43", "S11 3.138 0.007 -0.321 -0.62 +0.43", "S12 -1.576 0.910 -3.375 -0.63 +0.15", "Mo13 -3.145 -1.812 1.242 +1.26 +0.41", "S14 0.003 -1.827 -3.373 -0.63 +0.15", "Mo15 0.001 3.632 1.238 +1.25 +0.41", "S16 1.584 0.911 -3.375 -0.63 +0.15", "S17 1.561 -2.749 2.791 -0.60 +0.51", "S18 -3.163 0.031 2.791 -0.60 +0.51", "S19 -1.602 2.730 2.790 -0.60 +0.51", "S20 1.606 2.729 2.789 -0.60 +0.51", "S21 3.166 0.031 2.790 -0.60 +0.51"]}, "references": {"F_S(-1)": "One F lies 0.46 Å from a 3-fold site of S, with 2 Mo at 2.16 Å and 2 S at 2.80 Å."}, "primitive_cell_Å": ["3.1690 0.0000 0.0000", "-1.5845 2.7444 0.0000", "0.0000 0.0000 12.3240"], "supercell_matrix": [[4, 0, 0], [0, -1, -1], [3, 5, 0]], "nearest_image_Å": 12.7}, "run_times": ["r²SCAN relaxation in VASP, with core levels and a triplet's single point, 2 runs (120 atoms): 686 to 773 s each on 16 vCPUs (AMD EPYC, Intel Xeon).", "r²SCAN relaxation of the perfect cell in VASP, with core levels (120 atoms): 295 s on 16 vCPUs (AMD EPYC).", "r²SCAN single point in VASP, and its Bader charges in critic2, 3 runs (120 atoms): 204 to 639 s each on 16 vCPUs (AMD EPYC).", "r²SCAN single points without a core hole and with each, in VASP, from a semilocal warm-up, 4 runs (120 atoms): 505 to 1,271 s each on 16 vCPUs (AMD EPYC, Intel Xeon).", "HSE06 single point without a core hole, in VASP, from a semilocal warm-up, 3 runs (120 atoms): 966 to 1,496 s each on 16 vCPUs (AMD EPYC, Intel Xeon).", "HSE06 single point with a core hole, in VASP, from a semilocal warm-up, 6 runs (120 atoms): 1,243 to 1,877 s each on 16 vCPUs (AMD EPYC, Intel Xeon).", "PBEsol single points without a core hole and with each, in VASP, from a semilocal warm-up, 4 runs (120 atoms): 191 to 1,880 s each on 16 vCPUs (AMD EPYC).", "PBEsol single point without a core hole, in VASP, from a semilocal warm-up (120 atoms): 118 s on 16 vCPUs (AMD EPYC)."]}